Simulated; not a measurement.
{"formula": "Sc2Zn3Ge3", "space_group": "Pmmm", "property": "band gap", "method": {"name": "HSE06, without phonons or spin–orbit coupling", "program": "dft", "known_error": "In our tests HSE06 closed several narrow gaps, of up to 0.3 eV, and an optical one of 0.75 eV. A zero can also be false where the real crystal has a lower symmetry."}, "structure": {"cell": {"a": 4.048, "b": 4.185, "c": 7.87}, "sites": [["Sc", "2q", 0, 0, 0.257], ["Zn", "1e", 0, 0.5, 0], ["Zn", "2t", 0.5, 0.5, 0.2384], ["Ge", "1b", 0.5, 0, 0], ["Ge", "1d", 0.5, 0, 0.5], ["Ge", "1g", 0, 0.5, 0.5]], "relaxed_in": "r²SCAN", "starting_structure": "a calculated one from the Alexandria database"}, "values": {"band_gap_eV": 0.0}, "ground_state": {"method": "r²SCAN", "program": "dft", "energy_above_hull_meV_per_atom": 79, "band_gap_eV": 0.0, "magnetic_order": "none"}, "run_times": {"this_property": ["HSE06 single point with band energies (8 atoms, 120 k-points, bands at 11 k-points): 22 s on 16 vCPUs (AMD EPYC)."]}}